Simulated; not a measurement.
{"formula": "Ba2PuAmO6", "space_group": "Fm-3m", "property": "refractive index and optical absorption", "method": {"name": "r²SCAN by independent particles, moved to HSE06's gap, without excitons, local fields, phonons or spin–orbit coupling", "program": "dft", "known_error": "In our test on PbTe, whose gap spin–orbit coupling nearly closes, this method falsely made it a solar cell of 28% efficiency."}, "notes": ["Spin–orbit coupling, which is left out, splits a partly filled f shell, and may change the gap and this spectrum markedly.", "The onsets share the error of HSE06's gap. We have no test on such magnets, and in our tests on four magnetic dioxides of actinides HSE06 missed the measured gap by 0.3 eV on average.", "The remaining notes are on the crystal's structure and ground state.", "Nearly all the compounds of Am from which the hull is built are copies of like elements' compounds, so a missing competing phase is likelier than usual.", "A partly filled 5f shell has several states in r²SCAN, and a calculation can end in one that is up to 0.1 eV per atom above the lowest, with another gap and another ranking of the magnetic orders. In our tests against measurement, r²SCAN bound trivalent americium too weakly, by about 0.8 eV for each Am atom, and tetravalent by 0.4. So it can make americium divalent where it really isn't.", "The ground state's moments on plutonium and americium are the spins alone, without the orbital moments that spin–orbit coupling brings. The real moments on plutonium and americium, and their order, may be quite different, or they may vanish.", "The ground state's two gaps alone don't show whether spin–orbit coupling has inverted the bands.", "With spin–orbit coupling a gap in r²SCAN is usually too narrow, unless the bands are inverted, so it needn't be nearer the real one than the gap without.", "r²SCAN can choose the wrong magnetic order, or give one to a crystal that really has none."], "caution": "Some of these results are doubtful; see the notes after them.", "values": {"refractive_index_at_long_wavelengths": 2.13, "electronic_permittivity": 4.55, "refractive_index_at_589_nm": 2.25, "abbe_number": null, "onset_of_direct_absorption_at_1_per_μm_eV": 2.76, "onset_above_band_gap_eV": 0.24, "onset_of_direct_absorption_at_10_per_μm_eV": 2.81, "direct_absorption_at_589_nm_per_μm": 0, "efficiency_of_an_ideal_solar_cell_0.5_μm_thick_by_direct_absorption_percent": 7.0}, "structure": {"cell": {"a": 8.787}, "sites": [["Ba", "8c", 0.25, 0.25, 0.25], ["Pu", "4a", 0, 0, 0], ["Am", "4b", 0.5, 0.5, 0.5], ["O", "24e", 0.2495, 0, 0]], "relaxed_in": "r²SCAN", "starting_structure": "a guess, made by putting other elements into another crystal's structure, with its cell estimated from like compounds, by learned potentials and a fit to DFT's volumes"}, "ground_state": {"method": "r²SCAN", "program": "dft", "energy_above_hull_meV_per_atom": 42, "magnetic_order": "antiferromagnetic"}, "notes_on_the_results": {"notes": ["Spin–orbit coupling takes much of r²SCAN's gap, so this spectrum, which lacks it, may be far from the real one.", "Every transition is moved up by 2.22 eV, which makes the least direct gap 2.55 eV, as in HSE06. The band gap in HSE06 is 2.53 eV, and without phonons nothing is absorbed between the two.", "The transition across r²SCAN's least direct gap is forbidden or nearly so: its Kane energy 2|p|²/m is under 0.01 eV. The first transition at that point whose mean Kane energy is 1 eV or more lies 1.95 eV higher.", "Some polarisation reaches 1 per μm at 2.57 eV, and at 2.84 eV all of them do, a spread of 0.27 eV. In between, the strongest absorption falls back to 0.43 per μm, at 2.72 eV.", "Up to 10 eV, the mean ε₂, smoothed by 0.1 eV, has 5 peaks, of which the lowest in energy and the most prominent are 3.6 at 3.0 eV, 3.7 at 4.6 eV, 3.8 at 6.5 eV and 6.8 at 9.8 eV.", "The mean index rises by 0.1997 from 656 to 486 nm, for an Abbe number of 6.3, which doesn't count, since the crystal absorbs at or near those wavelengths.", "Sunlight (AM1.5G) offers 5.9 mA/cm² above the band gap of 2.53 eV, of which a film 500 nm thick on a mirror, with no reflection at its front, absorbs 3.4. With only the radiative loss of a perfect absorber with that gap, a film's efficiency would be 7.0%. That is as uncertain as the absorption near the edge.", "The shift exceeds the gap that it corrects, so the strength of the absorption near the edge is uncertain. Where that absorption is strong, the index is uncertain too, even at long wavelengths. In a magnet one shift for all transitions is crude, and those within an ion's own shell, which colour many such crystals, are missing. Its magnetic order, with its orbitals, has less symmetry than the given structure, and so adds to any difference between polarisations. Domains, or warmth, would average that part out. With Pu and Am, spin–orbit coupling could lower the edge by anything from almost nothing to about 1.2 eV, and no value from this spectrum is corrected for that. If p, d or f levels of Pu and Am form a band edge, spin–orbit coupling mixes them, which can brighten a weak or forbidden transition, though not one that parity forbids, and can shrink the spread between polarisations. r²SCAN misplaces the f levels of Pu and Am, so the transitions from or to them are unreliable.", "The order of its spins splits polarisations that the given structure makes alike, so the spread of the onsets is unsure, and the birefringence may owe something to that order.", "The remaining notes are on the crystal's structure and ground state.", "In its magnetic order, a distortion strains the crystal by up to 0.8% and shifts atoms by up to 0.05 Å, which is averaged out in the structure that is given.", "r²SCAN puts the filled 5f levels of plutonium and americium too high and the empty ones too low, so the real gap may be much wider than r²SCAN's, as it was by 1.5 to 2 eV in our tests of three dioxides."]}, "run_times": {"this_property": ["HSE06 single point with band energies, 2 runs (20 atoms, 32 k-points, bands at 4 k-points, spin-polarised): 8.4 to 10 min each on 16 vCPUs (Intel Xeon).", "PBEsol+U single point, 2 runs (20 atoms, 8 k-points, spin-polarised): 12 to 17 s each on 4 vCPUs (Intel Xeon).", "PBEsol+U search for the lowest filling of the orbitals (20 atoms, 8 k-points, spin-polarised, light settings): 1.8 min on 4 vCPUs (Intel Xeon).", "r²SCAN single point with independent-particle optics, 2 runs (20 atoms, 108 k-points, spin-polarised): 28 s (1 k-point for the optics, 92 empty bands) and 15 min (137 empty bands, k·p interpolation between the k-points) on 16 vCPUs (Intel Xeon).", "Together these used 9.2 vCPU-hours."]}}